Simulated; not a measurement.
{"formula": "YWB4", "space_group": "Pbam", "property": "thermal expansion", "method": {"name": "the quasi-harmonic approximation to first order (Grüneisen's relation), by finite displacements in r²SCAN", "program": "The DFT code for the forces and stresses, with our own scripts for the phonons and their sums", "known_error": "In our test of r²SCAN on 31 insulators without moments, mostly simple and all bonded in three dimensions, the mean coefficient near 300 K was typically 9% from the measured one, and nine in ten were within 20%, while the seven whose axes were compared, all uniaxial, were typically 1 × 10⁻⁶/K off along an axis and 4 at worst, which a crystal that expands more may exceed."}, "notes": ["The phonons are frozen waves at 4 special wavevectors, in supercells of up to 48 atoms, with the crystal pulled and pushed by up to 0.8%.", "The modes and the stiffness are kept as at 0 K, so above 300 K a real crystal's coefficient usually rises further than these do.", "The full quasi-harmonic approximation, which lets the crystal soften as it swells and here, as a simplification, takes each frequency as a straight line in the strain, tends to overshoot in insulators.", "The listed modes are at the volume of 0 K, and their Grüneisen parameters are for pressure from all sides. A single mode's is less sure than a group's, above all at a low frequency.", "Left out are defects, melting and other changes of phase, and any anharmonicity beyond the modes' shift with strain.", "A mean coefficient is over the directions, and at one temperature unless a range is named. The bulk moduli are Reuss's bound. Those at 0 and 300 K are the static lattice's at those temperatures' volumes, so they have only the softening that comes from swelling. The modes are grouped by frequency, and their Grüneisen parameters are weighted by heat capacity. Those, the thermal pressures and any compliances are at the volume of 0 K with zero-point motion, and the mean coefficient is the thermal pressure over three times the modulus there.", "Wavevectors q are in the reciprocal axes of the conventional cell.", "The values leave out spin–orbit coupling.", "The remaining notes are on the crystal's structure and ground state.", "In an intermetallic compound, boride, carbide or silicide of a transition metal, the gap in r²SCAN can be too wide as well as too narrow."], "values": {"mean_linear_expansion_at_300_K_1e-6_per_K": 5.1, "expansion_by_axis_at_300_K_1e-6_per_K": {"a": 5.3, "b": 5.4, "c": 4.7}, "thermal_pressure_by_axis_at_300_K_MPa_per_K": {"a": 3.5, "b": 3.6, "c": 3.1}, "compliances_at_0_K_per_TPa": {"S11": 2.15, "S22": 2.19, "S33": 2.49, "S12": -0.29, "S13": -0.41, "S23": -0.47}, "mean_linear_expansion_by_temperature_1e-6_per_K": {"100 K": 1.8, "200 K": 3.7, "300 K": 5.1, "400 K": 5.9, "500 K": 6.5, "700 K": 7.0, "1000 K": 7.3, "1300 K": 7.4}, "mean_linear_expansion_from_300_to_1000_K_1e-6_per_K": 6.7, "fully_quasi_harmonic_expansion_at_300_K_1e-6_per_K": 5.2, "mean_gruneisen_parameter_at_300_K": 1.33, "mean_frequency_by_third_of_the_modes_cm-1": {"lowest": 178, "middle": 500, "highest": 721}, "gruneisen_parameter_by_third_of_the_modes": {"lowest": 1.4, "middle": 1.2, "highest": 1.3}, "part_of_mean_expansion_by_third_of_the_modes_1e-6_per_K": {"lowest": 2.6, "middle": 1.5, "highest": 1.0}, "thermal_pressure_at_300_K_MPa_per_K": 3.4, "zero_point_swelling_percent_of_volume": 0.75, "volume_at_300_K_Å3_per_atom": 10.7, "density_at_300_K_g_per_cm3": 8.17, "static_bulk_modulus_GPa": 228, "bulk_modulus_at_0_K_GPa": 223, "bulk_modulus_at_300_K_GPa": 221, "heat_capacity_at_constant_pressure_at_300_K_J_per_K_mol_atoms": 16.5, "specific_heat_at_300_K_J_per_g_K": 0.314, "calculated_wavevectors": [{"at": "q = (0, 1/2, 0)", "percent_of_zone": 25.0, "modes_as_cm-1_and_gruneisen_parameter": [[69, 1.4], [69, 1.4], [69, 1.2], [69, 1.2], [101, 1.4], [101, 1.4], [162, 1.4], [162, 1.4], [167, 1.6], [167, 1.6], [181, 1.84], [181, 1.84], [184, 1.65], [184, 1.65], [191, 1.53], [191, 1.53], [191, 1.48], [191, 1.48], [206, 1.67], [206, 1.67], [221, 1.57], [221, 1.57], [254, 1.15], [254, 1.15], [370, 1.26], [370, 1.26], [405, 1.32], [405, 1.32], [416, 1.85], [416, 1.85], [449, 1.07], [449, 1.07], [455, 1.59], [455, 1.59], [479, 1.49], [479, 1.49], [531, 1.06], [531, 1.06], [532, 1.11], [532, 1.11], [557, 0.81], [557, 0.81], [560, 1.13], [560, 1.13], [574, 1.29], [574, 1.29], [582, 1.05], [582, 1.05], [604, 1.22], [604, 1.22], [616, 1.2], [616, 1.2], [618, 1.08], [618, 1.08], [626, 1.27], [626, 1.27], [647, 1.18], [647, 1.18], [708, 1.11], [708, 1.11], [755, 1.68], [755, 1.68], [773, 1.42], [773, 1.42], [802, 1.21], [802, 1.21], [821, 1.4], [821, 1.4], [837, 1.26], [837, 1.26], [860, 1.46], [860, 1.46]]}, {"at": "q = (1/2, 1/2, 0)", "percent_of_zone": 25.0, "modes_as_cm-1_and_gruneisen_parameter": [[115, 1.1], [115, 1.1], [115, 1.6], [115, 1.6], [146, 1.2], [146, 1.2], [150, 1.6], [150, 1.6], [157, 1.4], [157, 1.4], [175, 1.52], [175, 1.52], [177, 1.87], [177, 1.87], [183, 1.74], [183, 1.74], [188, 1.47], [188, 1.47], [214, 1.44], [214, 1.44], [215, 1.69], [215, 1.69], [252, 1.1], [252, 1.1], [401, 1.09], [401, 1.09], [430, 1.66], [430, 1.66], [433, 1.22], [433, 1.22], [443, 1.59], [443, 1.59], [462, 1.28], [462, 1.28], [470, 1.62], [470, 1.62], [510, 1.16], [510, 1.16], [525, 1.11], [525, 1.11], [541, 1.08], [541, 1.08], [542, 1.06], [542, 1.06], [567, 1.13], [567, 1.13], [574, 1.03], [574, 1.03], [611, 1.11], [611, 1.11], [617, 1.21], [617, 1.21], [640, 1.11], [640, 1.11], [640, 1.22], [640, 1.22], [657, 1.06], [657, 1.06], [685, 1.08], [685, 1.08], [726, 1.46], [726, 1.46], [758, 1.66], [758, 1.66], [805, 1.62], [805, 1.62], [823, 1.29], [823, 1.29], [844, 0.96], [844, 0.96], [870, 1.57], [870, 1.57]]}, {"at": "q = (0, 1/2, 1/2)", "percent_of_zone": 25.0, "modes_as_cm-1_and_gruneisen_parameter": [[139, 1.4], [139, 1.4], [146, 1.6], [146, 1.6], [148, 0.7], [148, 0.7], [167, 1.5], [167, 1.5], [180, 1.57], [180, 1.57], [190, 1.17], [190, 1.17], [193, 1.34], [193, 1.34], [201, 1.59], [201, 1.59], [202, 1.65], [202, 1.65], [206, 1.58], [206, 1.58], [219, 1.52], [219, 1.52], [249, 0.98], [249, 0.98], [363, 1.24], [363, 1.24], [398, 1.29], [398, 1.29], [441, 0.99], [441, 0.99], [473, 1.62], [473, 1.62], [492, 1.46], [492, 1.46], [497, 1.41], [497, 1.41], [532, 1.02], [532, 1.02], [558, 0.89], [558, 0.89], [573, 1.2], [573, 1.2], [573, 0.99], [573, 0.99], [589, 1.01], [589, 1.01], [596, 1.19], [596, 1.19], [608, 0.96], [608, 0.96], [623, 1.21], [623, 1.21], [633, 1.14], [633, 1.14], [641, 1.26], [641, 1.26], [644, 1.07], [644, 1.07], [696, 1.14], [696, 1.14], [743, 1.72], [743, 1.72], [759, 1.56], [759, 1.56], [790, 1.32], [790, 1.32], [808, 1.41], [808, 1.41], [831, 1.14], [831, 1.14], [861, 1.48], [861, 1.48]]}, {"at": "q = (1/2, 1/2, 1/2)", "percent_of_zone": 25.0, "modes_as_cm-1_and_gruneisen_parameter": [[140, 1.0], [140, 1.0], [151, 1.3], [151, 1.3], [158, 0.9], [158, 0.9], [167, 1.8], [167, 1.8], [179, 1.68], [179, 1.68], [187, 1.23], [187, 1.23], [192, 1.31], [192, 1.31], [202, 1.49], [202, 1.49], [204, 1.62], [204, 1.62], [204, 1.58], [204, 1.58], [206, 1.55], [206, 1.55], [249, 0.97], [249, 0.97], [404, 1.05], [404, 1.05], [435, 1.15], [435, 1.15], [451, 1.28], [451, 1.28], [471, 1.6], [471, 1.6], [492, 1.48], [492, 1.48], [494, 1.45], [494, 1.45], [502, 1.18], [502, 1.18], [537, 1.03], [537, 1.03], [546, 1.01], [546, 1.01], [584, 0.98], [584, 0.98], [595, 1.01], [595, 1.01], [598, 0.98], [598, 0.98], [625, 1.16], [625, 1.16], [638, 1.1], [638, 1.1], [640, 1.2], [640, 1.2], [642, 1.11], [642, 1.11], [654, 1.06], [654, 1.06], [678, 1.09], [678, 1.09], [718, 1.63], [718, 1.63], [747, 1.69], [747, 1.69], [794, 1.66], [794, 1.66], [825, 1.13], [825, 1.13], [836, 1.11], [836, 1.11], [842, 1.59], [842, 1.59]]}]}, "structure": {"cell": {"a": 6.03, "b": 11.653, "c": 3.62}, "sites": [["Y", "4g", 0.1272, 0.1494, 0], ["W", "4g", 0.1297, 0.4161, 0], ["B", "4h", 0.024, 0.693, 0.5], ["B", "4h", 0.1136, 0.5472, 0.5], ["B", "4h", 0.1341, 0.9681, 0.5], ["B", "4h", 0.214, 0.8139, 0.5]], "relaxed_in": "r²SCAN", "starting_structure": "a calculated one from the Materials Project"}, "ground_state": {"method": "r²SCAN", "program": "dft", "energy_above_hull_meV_per_atom": 0, "magnetic_order": "none"}, "notes_on_the_results": {"notes": ["As a check, a set that samples the zone more coarsely (2 special wavevectors, in supercells of up to 48 atoms) gives a mean coefficient of 5.1 × 10⁻⁶/K and a mean Grüneisen parameter of 1.33, both at 300 K. Along an axis the two sets' coefficients differ by up to 0.2 × 10⁻⁶/K. Both sets were chosen by the learned potentials PET-OMAD and PET-MAD, which give 5.2 and 3.0 × 10⁻⁶/K for the mean coefficient at 300 K, on structures that the potentials relaxed and DFT didn't.", "In the coarser set of wavevectors, the Grüneisen parameters of the groups of modes differ by up to 0.01, and their mean frequencies by up to 1%.", "No mode at these wavevectors has a negative Grüneisen parameter.", "In DFT the crystal has no imaginary mode at the wavevectors that were calculated for these numbers, near the volume that zero-point motion gives it. It is stable throughout the zone in the learned potentials PET-OMAD, PET-MAD and PET-OMat, on structures that the potentials relaxed and DFT didn't.", "A separate calculation of its harmonic spectrum, by frozen waves, found no imaginary mode at its own wavevectors."]}, "run_times": {"this_property": ["The learned potential PET-OMAD, relaxation, and quasi-harmonic phonons in supercells (24-atom unit cell): 4.0 min on 4 vCPUs (Intel Xeon).", "The learned potential PET-MAD, relaxation, and quasi-harmonic phonons in supercells (24-atom unit cell): 6.6 min on 4 vCPUs (Intel Xeon).", "The learned potential PET-OMat, relaxation, and quasi-harmonic phonons in supercells (24-atom unit cell): 4.1 min on 4 vCPUs (Intel Xeon).", "r²SCAN single point, 22 runs (24 atoms, 216 k-points): 14 to 52 s each on 4 vCPUs, summing to 11 min.", "r²SCAN single point, 10 runs (24 atoms, 216 k-points): 6 to 15 s each on 16 vCPUs, summing to 1.7 min.", "r²SCAN single point, 404 runs: from 8 s (24 atoms, 216 k-points) to 2.8 min (48 atoms, 144 k-points) on 16 vCPUs, summing to 7.9 h.", "Together these used 128 vCPU-hours."]}}